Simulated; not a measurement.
{"formula": "FrRb4Br5", "space_group": "Immm", "property": "refractive index and optical absorption", "method": {"name": "r²SCAN+rVV10 by independent particles, moved to HSE06's gap, without excitons, local fields, phonons or spin–orbit coupling", "program": "dft", "known_error": "In our tests on 54 crystals with direct gaps over 1.2 eV, it missed the refractive index measured below the gap by 3% on average, while Abbe numbers were about a quarter too high, and absorption near the edge was often only half the measured."}, "notes": ["The onsets rest on HSE06's gap, which is too narrow in such halides, and leave out excitons, which lower a real edge and so take back part of that error. In our tests on five, that gap lay from 1.5 eV under the measured edge of absorption to 0.3 above it.", "The remaining notes are on the crystal's structure and ground state.", "Nearly all the compounds of Fr from which the hull is built are copies of like elements' compounds, so a missing competing phase is likelier than usual.", "The gap of a halide in r²SCAN+rVV10 is typically 25 to 35% too narrow, by our tests.", "With spin–orbit coupling a gap in r²SCAN+rVV10 is usually too narrow, so it needn't be nearer the real one than the gap without."], "caution": "Some of these results are doubtful; see the notes after them.", "structure": {"cell": {"a": 4.894, "b": 6.989, "c": 24.672}, "sites": [["Fr", "2a", 0, 0, 0], ["Rb", "4i", 0, 0, 0.2045], ["Rb", "4i", 0, 0, 0.3989], ["Br", "2d", 0.5, 0, 0.5], ["Br", "4j", 0.5, 0, 0.1092], ["Br", "4j", 0.5, 0, 0.302]], "relaxed_in": "r²SCAN+rVV10", "starting_structure": "a guess, made by putting other elements into another crystal's structure, with its cell estimated from like compounds, by learned potentials and a fit to DFT's volumes"}, "values": {"refractive_index_at_long_wavelengths": 1.61, "electronic_permittivity": 2.6, "refractive_index_at_589_nm": 1.64, "birefringence_at_long_wavelengths": 0.002, "birefringence_at_589_nm": 0.002, "abbe_number": 38, "onset_of_direct_absorption_at_1_per_μm_eV": 5.38, "onset_above_band_gap_eV": 0.12, "onset_of_direct_absorption_at_10_per_μm_eV": 6.23, "direct_absorption_at_589_nm_per_μm": 0, "efficiency_of_an_ideal_solar_cell_0.5_μm_thick_by_direct_absorption_percent": 0.0}, "ground_state": {"method": "r²SCAN+rVV10", "program": "dft", "energy_above_hull_meV_per_atom": 22, "magnetic_order": "none"}, "notes_on_the_results": {"notes": ["Every transition is moved up by 0.67 eV, which makes the least direct gap 5.29 eV, as in HSE06. The band gap in HSE06 is 5.26 eV, and without phonons nothing is absorbed between the two.", "The transition across r²SCAN+rVV10's least direct gap, at Γ, is weak: its Kane energy 2|p|²/m is 0.82 eV, as a mean over polarisations (0.00 along a, 2.5 along b and 0.00 along c). The first transition at that point whose mean Kane energy is 1 eV or more lies 0.09 eV higher.", "The polarisations' onsets lie close together: their spread, from where one reaches 1 per μm to where all do, is 0.03 eV.", "Up to 12 eV, the mean ε₂, smoothed by 0.1 eV, has peaks of 3.7 at 8.1 eV and 3.8 at 10.4 eV.", "Spin–orbit coupling, which is left out, narrows the least direct gap by 0.16 eV, and may move the onsets by as much."]}, "run_times": {"this_property": ["HSE06 single point with band energies (10 atoms, 15 k-points, bands at 5 k-points): 21 s on 16 vCPUs (Intel Xeon).", "r²SCAN+rVV10 single point with independent-particle optics, 2 runs (10 atoms, 40 k-points): 60 s (1 k-point for the optics, 37 empty bands) and 6.2 min (70 empty bands, k·p interpolation between the k-points) on 4 vCPUs (Intel Xeon).", "Together these used 34 vCPU-minutes."]}}